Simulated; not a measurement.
{"formula": "Sr2CdTcO6", "space_group": "P-1", "property": "magnetic ground state among collinear orders", "method": {"name": "r²SCAN", "program": "dft", "known_error": "On oxides and halides that come out as metals without a U in our tests, it told rightly whether a magnet has a net moment or is an antiferromagnet in 25 of 44, and gave moments to 32 of 38 that have no magnetic order. Its competing phases and elements may have used any of our builds. Put on one zero, their energies agreed within 0.13 meV per atom in nine of ten, but about one magnetic run in fifty ended in another state."}, "notes": ["The moments are spins alone, and a site's is that within a sphere whose radius is about 0.4 of its atom's shortest bond. That holds only a third to three quarters of a 4d or 5d ion's spin.", "A label such as O3 counts that element's sites, in the structure's order.", "The polarisation is averaged over about 0.1 eV.", "Without a U, r²SCAN can turn an insulating oxide or halide with moments into a metal.", "r²SCAN can give a metal moments that are too large, or that the real one lacks, and can choose the wrong order."], "caution": "Some of these results are doubtful; see the notes after them.", "structure": {"cell": {"a": 5.705, "b": 5.713, "c": 5.781, "alpha": 119.05, "beta": 90.74, "gamma": 119.6}, "sites": [["Sr", "2i", 0.2496, 0.4886, 0.734], ["Cd", "1a", 0, 0, 0], ["Tc", "1f", 0.5, 0, 0.5], ["O", "2i", 0.213, 0.9949, 0.6761], ["O", "2i", 0.2867, 0.9231, 0.191], ["O", "2i", 0.3117, 0.5368, 0.3205]], "relaxed_in": "r²SCAN", "starting_structure": "a calculated one from the Alexandria database"}, "values": {"magnetic_order": "ferromagnetic", "kind_of_order_is_decided_in_this_method": false, "net_moment_μB_per_formula_unit": 1.0, "magnetisation_T": 0.086, "site_moments_μB": {"Tc": 0.53, "O3": 0.04, "O1": 0.04}, "spin_polarisation_at_fermi_level_percent": 100, "whole_band_gap_of_the_insulating_spin_eV": 1.9, "list_of_orders_from_another_structure_or_filling": [{"order": "parallel spins", "energy_meV_per_magnetic_atom": 0}, {"order": "spins opposed in half of the Tc–Tc pairs at 5.68 Å", "energy_meV_per_magnetic_atom": 9.7}, {"order": "spins opposed in 1/3 of the Tc–Tc pairs at 5.68 Å", "energy_meV_per_magnetic_atom": 12.1}, {"order": "spins opposed in 2/3 of the Tc–Tc pairs at 5.68 Å", "energy_meV_per_magnetic_atom": 18.0}, {"order": "spins opposed in all of the Tc–Tc pairs at 5.68 Å", "energy_meV_per_magnetic_atom": 18.5}]}, "ground_state": {"method": "r²SCAN", "program": "dft", "energy_above_hull_meV_per_atom": 23}, "notes_on_the_results": {"notes": ["By their coarse meshes of k-points, the list's energies can be several meV off.", "The runs in the list of orders had another structure, spin state or filling of the orbitals than the ground state, so their energies don't measure the coupling of its spins.", "The crystal's relaxation began in space group R-3 with 10 atoms in the primitive cell, and didn't keep that symmetry.", "The magnetic order is undecided, since the lowest states are too close to rank with confidence. One of them has opposed spins and no net moment, and the values are for another.", "This is the lowest state found from six collinear starts. The list's distances and energies, per Tc, are from rougher runs with fewer k-points, on the structure to which parallel spins first relaxed. With the two compared states relaxed and with the full k-points, the best other state (spins opposed in 1/3 of the pairs at 5.68 Å) lies 2.3 meV per Tc higher. The list leaves out the state without moments, which lies at +220.", "Parallel spins gain 20 meV per Tc by a distortion that changes the crystal's symmetry, to which an opposed order led, and the comparison allows for that.", "It is a half-metal, with its gap in the minority spin."]}}